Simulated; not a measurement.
{"formula": "Mg3Al", "space_group": "I4/mmm", "property": "electric field gradients and quadrupole couplings", "method": {"name": "r²SCAN", "program": "dft", "known_error": "In our tests on 74 crystals, 83 quadrupole couplings of various elements lay typically 10% from the measured ones, and within 25% four times in five, though small ones can be far off."}, "notes": ["The gradients are for atoms at rest. Vzz is the tensor's principal value of largest size. A coupling is the size of eQVzz/h, for the isotope's tabulated quadrupole moment Q (Stone, IAEA, INDC(NDS)-0833, 2021). A site's number counts its element's sites in the structure's order."], "caution": "Some of these results are doubtful; see the notes after them.", "structure": {"cell": {"a": 4.363, "c": 8.698}, "sites": [["Mg", "2a", 0, 0, 0], ["Mg", "4d", 0, 0.5, 0.25], ["Al", "2b", 0, 0, 0.5]], "relaxed_in": "r²SCAN", "starting_structure": "a calculated one from the Alexandria database"}, "values": {"sites": {"Mg1": {"Vzz_1e21_V_per_m2": -0.11, "asymmetry": 0.0, "isotope": "25Mg", "quadrupole_coupling_size_MHz": 0.546, "highest_NQR_line_MHz": 0.164}, "Mg2": {"Vzz_1e21_V_per_m2": 0.06, "asymmetry": 0.0, "isotope": "25Mg", "quadrupole_coupling_size_MHz": 0.292, "highest_NQR_line_MHz": 0.088}, "Al": {"Vzz_1e21_V_per_m2": 0.6, "asymmetry": 0.0, "Vzz_axis": "along c", "isotope": "27Al", "quadrupole_coupling_size_MHz": 2.14, "highest_NQR_line_MHz": 0.642}}}, "ground_state": {"method": "r²SCAN", "program": "dft", "energy_above_hull_meV_per_atom": 34, "magnetic_order": "none"}, "notes_on_the_results": {"notes": ["By Löwdin's projections, Al's p orbital along the axis of Vzz holds 1.16 electrons, and the two across it 1.17 each on average. These counts move charge from anions to cations, so they compare only between sites with like neighbours, and to about 0.03 electron. In our tests an imbalance of under 0.2 electron followed the gradient poorly.", "At Mg1 and Mg2, a coarser mesh of k-points may change the gradient by up to a quarter, or by 0.04 × 10²¹ V/m² where it is small.", "The remaining notes are on the crystal's structure and ground state.", "Another structure of this formula, one from the Materials Project in space group P6_3/mmc, lies 15 meV per atom below the crystal."]}, "run_times": {"this_property": ["r²SCAN single point with electric field gradients (4 atoms, 11,664 k-points): 15 s on 16 vCPUs (Intel Xeon).", "r²SCAN single point with electric field gradients (4 atoms, 4,800 k-points): 23 s on 4 vCPUs (Intel Xeon).", "r²SCAN single point (4 atoms, 15×15×15 k-mesh): 16 s on 4 vCPUs (Intel Xeon).", "Together these used 6.6 vCPU-minutes."]}}